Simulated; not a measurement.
{"formula": "CsBeF3", "space_group": "Pnma", "property": "electric field gradients and quadrupole couplings", "method": {"name": "r²SCAN", "program": "dft", "known_error": "In our tests on 74 crystals, 83 quadrupole couplings of various elements lay typically 10% from the measured ones, and within 25% four times in five, though small ones can be far off."}, "notes": ["The gradients are for atoms at rest. Vzz is the tensor's principal value of largest size. A coupling is the size of eQVzz/h, for the isotope's tabulated quadrupole moment Q (Stone, IAEA, INDC(NDS)-0833, 2021). A site's number counts its element's sites in the structure's order.", "The remaining notes are on the crystal's structure and ground state.", "The gap of a halide in r²SCAN is typically 25 to 35% too narrow, by our tests."], "values": {"sites": {"Cs": {"Vzz_1e21_V_per_m2": 8.32, "asymmetry": 0.5, "isotope": "133Cs", "quadrupole_coupling_size_MHz": 0.69, "highest_NQR_line_MHz": 0.144}, "Be": {"Vzz_1e21_V_per_m2": -0.36, "asymmetry": 0.65, "Vzz_axis": "along b", "isotope": "9Be", "quadrupole_coupling_size_MHz": 0.461, "highest_NQR_line_MHz": 0.246}, "F1": {"Vzz_1e21_V_per_m2": 8.67, "asymmetry": 0.3}, "F2": {"Vzz_1e21_V_per_m2": 5.14, "asymmetry": 0.13}}}, "structure": {"cell": {"a": 4.823, "b": 6.047, "c": 12.523}, "sites": [["Cs", "4c", 0.2336, 0.25, 0.105], ["Be", "4c", 0.3192, 0.25, 0.8203], ["F", "4c", 0.1411, 0.25, 0.7135], ["F", "8d", 0.2366, 0.5392, 0.382]], "relaxed_in": "r²SCAN", "starting_structure": "a measured one from the Crystallography Open Database"}, "ground_state": {"method": "r²SCAN", "program": "dft", "energy_above_hull_meV_per_atom": 0, "magnetic_order": "none"}, "run_times": {"this_property": ["r²SCAN single point with electric field gradients (20 atoms, 96 k-points): 16 s on 4 vCPUs (AMD EPYC)."]}}